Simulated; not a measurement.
{"formula": "Pt3Cd", "space_group": "Cmmm", "property": "surface energy and work function", "of": {"face": "(0 2 1)", "termination": "Pt3Cd, with Pt3Cd at 2.30 Å beneath it as cut"}, "method": {"name": "r²SCAN on a slab", "program": "dft", "known_error": "In our r²SCAN tests, work functions were 0.2 eV too low on average and up to 0.7 (37 faces of 16 crystals), and five elements' mean surface energies within 21% of measurement; compounds' are untested."}, "notes": ["The surface stress is rough: in our test on one face of a metal, it went from 0.8 to 1.9 N/m with the mesh and the thickness.", "The cut breaks 25.1 Pt–Pt (2.81 to 2.84 Å), 14.4 Pt–Cd (2.81 Å) and 3.6 Cd–Cd (2.84 Å) bonds per nm², for the two new faces together.", "The slab is bare and stoichiometric. A learned potential (PET-OMat) chose its cut and starting positions, from which r²SCAN relaxed it. A reconstruction may have been missed, and no other thickness was tried.", "The values leave out spin–orbit coupling."], "caution": "The crystal's structure or ground state is in some doubt; see the notes after the results.", "values": {"surface_energy_J_per_m2": 1.35, "work_function_eV": 5.02, "tensile_surface_stress_averaged_over_directions_N_per_m": 4.3, "outer_atoms_move_out_from_slab_middle_A": {"Pt": -0.09, "Cd": 0.42}}, "structure": {"cell": {"a": 5.767, "b": 7.823, "c": 2.838}, "sites": [["Pt", "2a", 0, 0, 0], ["Pt", "4f", 0.25, 0.25, 0.5], ["Cd", "2b", 0.5, 0, 0]], "relaxed_in": "r²SCAN", "starting_structure": "a calculated one from the Materials Project", "slab": {"atoms": 28, "thickness_A": 16.1, "surface_cell": {"a": 5.63, "b": 5.63, "gamma": 118.4}}}, "ground_state": {"method": "r²SCAN", "program": "dft", "energy_above_hull_meV_per_atom": 0, "magnetic_order": "none"}, "notes_on_the_results": {"notes": ["The remaining notes are on the crystal's structure and ground state.", "Only estimates put some other structures of this formula higher, so one may still be lower. They rest partly on a stored DFT result in the DFT code's r²SCAN, and partly on a structure that a learned potential relaxed, and DFT didn't."]}, "run_times": {"this_property": ["The learned potential PET-OMat, first guess at the structure, which DFT may not use (4 atoms): 9 s on 4 vCPUs (AMD EPYC).", "The learned potential PET-OMat, screening and relaxations of candidate slabs, 3 runs (at most 112 atoms): from 31 s (1 face) to 2.2 min (12 faces) on 16 vCPUs (AMD EPYC), summing to 3.5 min.", "r²SCAN relaxation in a fixed cell, 4 runs (cell with vacuum): from 22 s (12 atoms, 104 k-points, 4 steps) to 30 s (28 atoms, 49 k-points, 4 steps) on 16 vCPUs (AMD EPYC), summing to 98 s.", "r²SCAN single point, 4 runs (cell with vacuum): from 26 s (12 atoms, 240 k-points) to 40 s (28 atoms, 100 k-points) on 16 vCPUs (AMD EPYC), summing to 2.2 min.", "r²SCAN single point, 3 runs (4 atoms): from 35 s (2,900 k-points) to 42 s (3,360 k-points) on 4 vCPUs, summing to 1.9 min.", "Together these used 2.1 vCPU-hours.", "These runs were for 4 cuts of its faces together."]}}